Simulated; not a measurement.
{"formula": "PtIn6Ge2O9", "space_group": "Fm-3m", "property": "point defect", "of": {"defect": "interstitial H"}, "method": {"name": "r²SCAN supercell at one k-point, searched from several starting structures in PBEsol, corrected for its size, and set against HSE06's band edges", "program": "VASP 6.6.1, with our DFT code for the band edges and the permittivity, and pydefect 0.10.1 for the correction", "known_error": "Hydrogen's levels were 0.07 eV from measured ones on average in eight semiconductors; formation energies were 0.5 eV off for Schottky and Frenkel pairs, nearly all in halides, and a like calculation of neutral oxygen vacancies was 0.8 eV off."}, "notes": ["H₂ is taken as no richer than at 1000 K and 1 bar, and all else is at 0 K. Steam and hydrogen's other gaseous compounds are counted only as solids at 0 K, so in a crystal that hydrogen reduces easily the true formation energy is higher.", "Only its likeliest places were calculated, so a lower one may have been missed. Only the nearest neighbours are listed, so longer bonds may be left out. In such a compound of Pt, HSE06's gap may be too wide as well as too narrow, and the levels' depths err with it. The edges' error also passes into the formation energies of charged states, and of those with a shallow or localised carrier.", "The remaining notes are on the crystal's structure and ground state.", "The gap of an oxide of Zn, Cd, In or tetravalent Sn in r²SCAN is often half the real one."], "structure": {"cell": {"a": 10.1}, "sites": [["Pt", "4a", 0, 0, 0], ["In", "24e", 0.2615, 0, 0], ["Ge", "8c", 0.25, 0.25, 0.25], ["O", "4b", 0.5, 0.5, 0.5], ["O", "32f", 0.3504, 0.3504, 0.3504]], "relaxed_in": "r²SCAN", "starting_structure": "a measured one from the Crystallography Open Database"}, "values": {"host_band_gap_eV": 2.55, "stable_charges": [1, -1], "transition_levels": [{"charges": "+1/-1", "above_valence_band_eV": 2.22, "below_conduction_band_eV": 0.33}], "formation_energy_with_fermi_level_at_valence_band_top_eV": {"+1": 0.04, "-1": 4.48}, "formation_energy_with_fermi_level_in_mid_gap_eV": 1.32, "growth_for_these_energies": {"favours_the_defect": "most", "chemical_potentials_from_elements_at_0_K_eV": {"H": -0.71}, "in_equilibrium_with": ["H₂ gas at 1000 K and 1 bar"]}}, "ground_state": {"method": "r²SCAN", "program": "our DFT code", "energy_above_hull_meV_per_atom": 0, "magnetic_order": "none"}, "notes_on_the_results": {"notes": ["Charges from +1 to −1 were calculated, in a supercell of 72 atoms whose images lie 10.1 Å apart. There, at one mean-value k-point, away from Γ, VASP relaxed 13 defect structures with PBEsol, and then, with r²SCAN, the best at each charge that the defect held. A relaxation stops, often at its first step in the second functional, once it is predicted to gain under 4 meV more in the first or 8 meV in the second, and that gain is counted. One that runs out of steps may have up to 50 meV left. The size correction (after Kumagai and Oba) uses a static permittivity of 18.4.", "Aligned by the mean electrostatic potential, HSE06's valence-band top lies 0.32 eV below r²SCAN's, and its conduction-band bottom 0.22 eV above r²SCAN's, whose gap is 2.01 eV with the supercell's settings. These values leave out spin–orbit coupling, which narrows the ground state's gap by 0.09 eV. Unless it is said below, a deep level stays put while those edges move, so its depth changes by that edge's shift.", "The level (+1/−1) takes more than one electron at once (negative U), and there the charge 0 lies 0.32 eV higher by a hydrogen-like estimate.", "At a charge of +1, it has 1 O at 0.98 Å. At a charge of −1, it has 1 Ge at 1.55 Å."]}, "run_times": {"this_property": ["Our DFT code, r²SCAN single point (18 atoms, 4×4×4 k-mesh): 7 s on 4 vCPUs (AMD EPYC 9R45).", "Our DFT code, HSE06 single point with band energies (18 atoms, 4×4×4 k-mesh, bands at 1 k-point): 59 s on 16 vCPUs (AMD EPYC).", "Our DFT code, r²SCAN single point with band energies (18 atoms, 4×4×4 k-mesh, bands at 4 k-points): 13 s on 4 vCPUs (Intel Xeon Platinum 8259CL).", "Our DFT code, r²SCAN DFPT Γ-point phonons, permittivity and Born charges with their ground state (18 atoms, 4×4×4 k-mesh, further k-points of its own for the field's response): 40 s on 16 vCPUs (AMD EPYC).", "pydefect, finite-size charge corrections, 15 runs: 2 to 3 s each on 4 vCPUs, summing to 32 s.", "Its runs, timed or not, include those on the perfect crystal, and any on an element, but not those behind its hull of competing phases."]}}